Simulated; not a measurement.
{"formula": "MnPt", "space_group": "P4/mmm", "property": "Raman spectrum", "method": {"name": "harmonic modes at Γ, from force constants by displacements in r²SCAN", "program": "The DFT code, with our own scripts for the modes and their symmetries", "known_error": "In our tests on 8 metals, half of 23 measured Raman lines were met within 2.1%, but three were 13 to 15% off."}, "notes": ["Scattering by magnons is left out.", "The k-points can move a metal's low modes far: in our tests a denser mesh raised one by half in one metal, and made a large imaginary one real in another.", "The values leave out spin–orbit coupling.", "The remaining notes are on the crystal's structure and ground state.", "r²SCAN can give a metal moments that are too large, or that the real one lacks, and can choose the wrong order.", "r²SCAN's large moments on Mn made several metals' volumes over 5% too large in our tests."], "structure": {"cell": {"a": 2.834, "c": 3.659}, "sites": [["Mn", "1a", 0, 0, 0], ["Pt", "1d", 0.5, 0.5, 0.5]], "relaxed_in": "r²SCAN", "starting_structure": "a measured one from the Crystallography Open Database"}, "values": {"lines_allowed_by_symmetry": 0, "strongest_line_cm-1": null, "strongest_line_percent_of_area": null, "strongest_line_efficiency_1e-9_per_cm_per_sr": 0, "total_efficiency_1e-9_per_cm_per_sr": 0, "lines": [], "optical_modes_by_where_symmetry_allows_them": {"infrared": "A2u + Eu"}}, "ground_state": {"method": "r²SCAN", "program": "dft", "energy_above_hull_meV_per_atom": 0, "magnetic_order": "antiferromagnetic"}, "notes_on_the_results": {"notes": ["There is no first-order Raman line. Weaker scattering by pairs of phonons isn't calculated.", "A separate calculation of its harmonic spectrum, by frozen waves, found no imaginary mode at its own wavevectors."]}, "run_times": {"this_property": ["r²SCAN finite-difference Γ-point phonons with their ground state (4 atoms, 3,328 k-points, spin-polarised): 1.9 min on 16 vCPUs (AMD EPYC)."]}}